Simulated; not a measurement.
{"formula": "V4Fe5Zn", "space_group": "P4/mmm", "property": "orbital make-up of the electronic states", "method": {"name": "r²SCAN, with Löwdin's projections of the states", "program": "our DFT code", "known_error": "In our tests on 61 crystals, our DFT code and VASP agreed within 0.05 eV on a centre and 1 point on a share nine times in ten, but another choice of orbitals often changes a share by 10 to 60% of itself, and typically moves a centre by 0.1 eV, or by 0.3 for an early metal's d and 0.7 for a metal's p."}, "notes": ["Our DFT code projects the states on free atoms' orbitals, made orthogonal by Löwdin's method, and our own script averages over energy, so counts and shares are approximate.", "A shell's centre is the mean energy of the middle 80% of its filled states, over all its element's atoms, and its marks are the means around their 10% and 90% points. Its count includes its share of the bonds, so a formally empty shell has one too.", "In our tests against measurement (in arXiv:1505.05245 and arXiv:2007.11150), r²SCAN put the d states of Zn and Cd 1.6 to 3.2 eV too high.", "Energies are from the Fermi level, and states are counted down to −12 eV, or −17 for V 3d and Zn 3d. A shell may have gaps between its marks, so its centre is a mean and needn't be a level. Weight in a distant band can pull a mark far out, and the centre too.", "Densities of states are of both spins, and are converged to about 5%, except beside narrow peaks and in dips. Those at the Fermi level are averaged over about 0.1 eV, so beside a steep edge they take in its tail.", "The rest of the states lies in shells that aren't named, such as most elements' outer s, or in no orbital, as between the atoms. Most metals' empty p shells aren't projected on, so their neighbours' counts and shares take in part of that weight.", "The remaining notes are on the crystal's structure and ground state.", "r²SCAN puts the magnetic metals Cr, Fe and Co too low in energy beside many of their compounds, so one that has been made can seem unstable, most of all where that element is among its competing phases.", "r²SCAN can give a metal moments that are too large, or that the real one lacks, and can choose the wrong order."], "values": {"filled_shells": {"V 3d": {"electrons_per_atom": 3.9, "centre_eV": -2.42, "lower_mark_eV": -4.3, "upper_mark_eV": -0.8}, "Fe 3d": {"electrons_per_atom": 6.8, "centre_eV": -2.88, "lower_mark_eV": -4.4, "upper_mark_eV": -0.9}, "Zn 3d": {"electrons_per_atom": 9.9, "centre_eV": -7.53, "lower_mark_eV": -7.8, "upper_mark_eV": -7.0}}, "states_at_the_fermi_level_per_eV_per_atom": 0.84, "mean_states_per_eV_per_atom_in_ranges_from_the_fermi_level": {"−1.5 to 0 eV": 0.75, "−0.3 to 0 eV": 0.62, "0 to 0.3 eV": 0.85, "0 to 1.5 eV": 1.26}, "shares_at_the_fermi_level_percent": {"Fe 3d": 58, "V 3d": 29, "the rest": 12}, "states_at_the_fermi_level_per_eV_per_atom_of_its_element": {"V 3d": 0.62, "Fe 3d": 0.98, "Zn 3d": 0.023}}, "structure": {"cell": {"a": 2.952, "c": 14.406}, "sites": [["V", "2g", 0, 0, 0.1024], ["V", "2g", 0, 0, 0.307], ["Fe", "1c", 0.5, 0.5, 0], ["Fe", "2h", 0.5, 0.5, 0.2021], ["Fe", "2h", 0.5, 0.5, 0.3974], ["Zn", "1b", 0, 0, 0.5]], "relaxed_in": "r²SCAN", "starting_structure": "a calculated one from the Open Quantum Materials Database"}, "ground_state": {"method": "r²SCAN", "program": "our DFT code", "energy_above_hull_meV_per_atom": 89, "magnetic_order": "antiferromagnetic"}, "notes_on_the_results": {"notes": ["Within 1.5 eV of the Fermi level the density of states, per eV and atom and averaged over about 0.1 eV, is highest (1.89) at the upper end of that range. Within 1.5 eV of the Fermi level it is lowest (0.51) at −0.80 eV."]}, "run_times": {"this_property": ["Our DFT code, r²SCAN single point with density of states (20 atoms, 432 k-points, 1,452-point k-mesh for the density of states, spin-polarised): 73 s on 16 vCPUs (AMD EPYC)."]}}